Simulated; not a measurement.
{"formula": "InTa(PO4)2(SO4)", "space_group": "Cc", "property": "orbital make-up of the electronic states", "method": {"name": "r²SCAN, with Löwdin's projections of the states", "program": "our DFT code", "known_error": "In our tests on 61 crystals, our DFT code and VASP agreed within 0.05 eV on a centre and 1 point on a share nine times in ten, but another choice of orbitals often changes a share by 10 to 60% of itself, and typically moves a centre by 0.1 eV, or by 0.3 for an early metal's d and 0.7 for a metal's p."}, "notes": ["Our DFT code projects the states on free atoms' orbitals, made orthogonal by Löwdin's method, and our own script averages over energy, so counts and shares are approximate.", "A shell's centre is the mean energy of the middle 80% of its filled states, over all its element's atoms, and its marks are the means around their 10% and 90% points. Its count includes its share of the bonds, so a formally empty shell has one too.", "What a shell has below the lowest energy that is counted, as in the 2s bands of N, O and F, is left out, so its count can be short.", "Energies are from the valence-band top, and states are counted down to −12 eV, or −17 for In 5s. A shell may have gaps between its marks, so its centre is a mean and needn't be a level. Weight in a distant band can pull a mark far out, and the centre too.", "The shares of the highest filled and the lowest empty state are means over any states that are degenerate with them. Those within 0.3 eV can differ, since a flatter band nearby can outweigh that state.", "The rest of the states lies in shells that aren't named, such as most elements' outer s, or in no orbital, as between the atoms. Most metals' empty p shells aren't projected on, so their neighbours' counts and shares take in part of that weight.", "These states are calculated without spin–orbit coupling, which would split In 5p and Ta 5d.", "The remaining notes are on the crystal's structure and ground state.", "In a wide-gap oxide of Ti, V, Nb, Ta, Mo or W, the gap in r²SCAN is typically 0 to 15% below the measured edge of absorption, by our tests."], "caution": "The crystal's structure or ground state is in some doubt; see the notes after the results.", "structure": {"cell": {"a": 14.635, "b": 8.496, "c": 9.374, "beta": 121.42}, "sites": [["In", "4a", 0.0069, 0.2463, 0.0179], ["Ta", "4a", 0.2061, 0.2586, 0.6148], ["P", "4a", 0.1078, 0.4658, 0.8152], ["P", "4a", 0.4628, 0.3917, 0.8137], ["S", "4a", 0.2503, 0.0971, 0.3188], ["O", "4a", 0.0242, 0.4351, 0.1765], ["O", "4a", 0.0646, 0.3398, 0.8747], ["O", "4a", 0.0559, 0.1979, 0.4676], ["O", "4a", 0.1796, 0.2073, 0.1891], ["O", "4a", 0.1889, 0.4276, 0.4662], ["O", "4a", 0.1786, 0.3861, 0.7544], ["O", "4a", 0.2391, 0.1082, 0.4679], ["O", "4a", 0.2198, 0.0679, 0.7569], ["O", "4a", 0.3599, 0.122, 0.363], ["O", "4a", 0.3593, 0.2899, 0.7534], ["O", "4a", 0.4443, 0.4489, 0.3622], ["O", "4a", 0.4864, 0.4011, 0.6762]], "relaxed_in": "r²SCAN", "starting_structure": "a calculated one from the Materials Project"}, "values": {"filled_shells": {"In 5s": {"electrons_per_atom": 0.5, "centre_eV": -7.01, "lower_mark_eV": -9.3, "upper_mark_eV": -3.0}, "In 5p": {"electrons_per_atom": 0.8, "centre_eV": -5.22, "lower_mark_eV": -8.3, "upper_mark_eV": -1.9}, "Ta 5d": {"electrons_per_atom": 2.4, "centre_eV": -4.99, "lower_mark_eV": -8.9, "upper_mark_eV": -1.8}, "P 3p": {"electrons_per_atom": 1.0, "centre_eV": -5.0, "lower_mark_eV": -7.2, "upper_mark_eV": -2.0}, "S 3p": {"electrons_per_atom": 1.2, "centre_eV": -6.81, "lower_mark_eV": -8.2, "upper_mark_eV": -3.6}, "O 2p": {"electrons_per_atom": 4.9, "centre_eV": -3.03, "lower_mark_eV": -7.2, "upper_mark_eV": -0.6}}, "shares_within_0.3_eV_of_the_valence_band_top_percent": {"O 2p": 97, "the rest": 2}, "shares_within_0.3_eV_of_the_conduction_band_bottom_percent": {"Ta 5d": 70, "O 2p": 20, "P 3p": 2, "S 3p": 1, "the rest": 6}, "shares_of_the_highest_filled_state_percent": {"O 2p": 96, "P 3p": 1, "the rest": 2}, "shares_of_the_lowest_empty_state_percent": {"Ta 5d": 69, "O 2p": 19, "P 3p": 4, "In 5s": 1, "S 3p": 1, "the rest": 7}}, "ground_state": {"method": "r²SCAN", "program": "our DFT code", "energy_above_hull_meV_per_atom": 40, "magnetic_order": "none"}, "notes_on_the_results": {"notes": ["The remaining notes are on the crystal's structure and ground state.", "The crystal's relaxation moved far from the starting structure."]}, "run_times": {"this_property": ["Our DFT code, r²SCAN single point with density of states (34 atoms, 4×4×4 k-mesh, 448-point k-mesh for the density of states): 2.5 min on 16 vCPUs (AMD EPYC)."]}}